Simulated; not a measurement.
{"formula": "SnHBr3", "space_group": "P2_1/c", "property": "electric field gradients and quadrupole couplings", "method": {"name": "r²SCAN+rVV10", "program": "dft", "known_error": "In our tests on 74 crystals, 83 quadrupole couplings of various elements lay typically 10% from the measured ones, and within 25% four times in five, though small ones can be far off."}, "notes": ["The gradients are for atoms at rest. Vzz is the tensor's principal value of largest size. A coupling is the size of eQVzz/h, for the isotope's tabulated quadrupole moment Q (Stone, IAEA, INDC(NDS)-0833, 2021). A site's number counts its element's sites in the structure's order.", "Spin–orbit coupling is left out, which can move the gradients at and beside Sn. In our tests it moved some heavy elements' by next to nothing, and Bi's in Bi₂Se₃ by over half.", "Our tests had no ²H.", "The remaining notes are on the crystal's structure and ground state.", "The gap of a halide in r²SCAN+rVV10 is typically 25 to 35% too narrow, by our tests."], "caution": "The crystal's structure or ground state is in some doubt; see the notes after the results.", "values": {"sites": {"Sn": {"Vzz_1e21_V_per_m2": -8.25, "asymmetry": 0.4}, "H": {"Vzz_1e21_V_per_m2": 1.62, "asymmetry": 0.03, "isotope": "2H", "quadrupole_coupling_size_MHz": 0.112, "highest_NQR_line_MHz": 0.084}, "Br1": {"Vzz_1e21_V_per_m2": -22.5, "asymmetry": 0.31, "Vzz_axis": "at 90° to its shortest bond (to Sn)", "isotope": "79Br", "quadrupole_coupling_size_MHz": 168, "highest_NQR_line_MHz": 85.4}, "Br2": {"Vzz_1e21_V_per_m2": -23.1, "asymmetry": 0.53, "Vzz_axis": "at 89° to the line to its nearest atom, an H", "isotope": "79Br", "quadrupole_coupling_size_MHz": 172, "highest_NQR_line_MHz": 90.1}, "Br3": {"Vzz_1e21_V_per_m2": 59.5, "asymmetry": 0.2, "Vzz_axis": "towards a neighbouring H", "isotope": "79Br", "quadrupole_coupling_size_MHz": 444, "highest_NQR_line_MHz": 224}}}, "structure": {"cell": {"a": 7.591, "b": 6.88, "c": 11.485, "beta": 106.15}, "sites": [["Sn", "4e", 0.104, 0.2374, 0.1006], ["H", "4e", 0.3964, 0.6748, 0.8795], ["Br", "4e", 0.0273, 0.1179, 0.3631], ["Br", "4e", 0.2472, 0.5922, 0.4662], ["Br", "4e", 0.5068, 0.0285, 0.6702]], "relaxed_in": "r²SCAN+rVV10", "starting_structure": "a calculated one from the Alexandria database"}, "ground_state": {"method": "r²SCAN+rVV10", "program": "dft", "energy_above_hull_meV_per_atom": 47, "magnetic_order": "none"}, "notes_on_the_results": {"notes": ["By Löwdin's projections, Br1's p orbital along the axis of Vzz holds 1.94 electrons, and the two across it 1.70 each on average; Br2's p orbital along the axis of Vzz holds 1.95 electrons, and the two across it 1.72 each on average; Br3's p orbital along the axis of Vzz holds 1.34 electrons, and the two across it 1.94 each on average. These counts move charge from anions to cations, so they compare only between sites with like neighbours, and to about 0.03 electron. In our tests such counts followed large changes of a gradient, but not always those of about 10%.", "The remaining notes are on the crystal's structure and ground state.", "The crystal's relaxation moved far from the starting structure."]}, "run_times": {"this_property": ["r²SCAN+rVV10 single point with electric field gradients (20 atoms, 72 k-points): 14 s on 16 vCPUs (Intel Xeon).", "r²SCAN+rVV10 single point (20 atoms, 72 k-points): 15 s on 16 vCPUs (Intel Xeon).", "Together these used 7.7 vCPU-minutes."]}}